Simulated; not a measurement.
{"formula": "K2MnVF6", "space_group": "Fm-3m", "property": "magnetocrystalline anisotropy and orbital moments", "method": {"name": "r²SCAN with spin–orbit coupling, by second variation with a local stand-in for r²SCAN's exchange–correlation kernel in the spins' response", "program": "dft", "known_error": "We haven't tested its orbital moments against measurements."}, "notes": ["In the calculated order, spins are opposed in all of the Mn–V pairs at 4.16 Å and in none of the Mn–Mn pairs at 5.88 Å. The real crystal's pattern can be another.", "The crystal and its order are cubic, so to second order in the coupling no direction is favoured. The fourth-order constant that is left isn't calculated.", "Orbital moments are means over a site's atoms, within atomic spheres, in second variation, and positive where parallel to the atom's spin.", "The finest k-mesh has 64 points, with 88 empty bands and a smearing of 0.05 eV.", "The remaining notes are on the crystal's structure and ground state.", "In our tests on five chlorides and bromides, the gap in r²SCAN with a U was up to 1.5 eV too narrow. We have tested no fluoride, whose gap may be several eV too narrow.", "r²SCAN+U can choose the wrong magnetic order, or give one to a crystal that really has none."], "values": {"anisotropy_constant_MJ_per_m3": null, "spin_magnetisation_T": 0.16, "orbital_moments_μB": {"spins along a": {"V": -0.026}}}, "structure": {"cell": {"a": 8.321}, "sites": [["K", "8c", 0.25, 0.25, 0.25], ["Mn", "4a", 0, 0, 0], ["V", "4b", 0.5, 0.5, 0.5], ["F", "24e", 0.2516, 0, 0]], "relaxed_in": "r²SCAN+U (U = 1.7 eV on Mn and 1 eV on V)", "starting_structure": "a calculated one from the Alexandria database"}, "ground_state": {"method": "r²SCAN+U", "program": "dft", "energy_above_hull_meV_per_atom": 3, "magnetic_order": "ferrimagnetic"}, "notes_on_the_results": {"notes": ["Spin–orbit coupling is added to the collinear state by second variation. In r²SCAN the spin moments within atomic spheres are Mn 4.20, V −2.22 μB. This calculation leaves out the U, so its moments and gap differ from the ground state's. Without spin–orbit coupling, and on a rough k-mesh, the gap is about 1.8 eV."]}, "run_times": {"this_property": ["r²SCAN single point with force-theorem magnetic anisotropy (10 atoms, 4×4×4 k-mesh, spin-polarised): 17 s on 4 vCPUs (Intel Xeon)."]}}